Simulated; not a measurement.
{"step": "BN* → B* + N*", "face": "CsCl-type RuSi(110)", "about": "Part of a survey of atoms and small clusters of C, B, Si and P, some with N or O, which a precursor or co-reactant might leave in the thermal atomic layer deposition of RuSi on itself. The slab was cut from the crystal at rev-vdW-DF2's lattice (a = 2.931 Å), and is 6.3 Å thick, with its lowest 50% of atoms held and Ru and Si outermost. In rev-vdW-DF2 it had the lowest surface energy of 8 endings of 5 low-index faces that aren't polar, each in its smallest cell, at chemical potentials midway between those of the film's equilibria with its two neighbouring solids. In rev-vdW-DF2's tests of this slab with Cl, CO and an adatom, a finer k-mesh than the energies' moved an energy of adsorption by up to 0.03 eV (1.5%), a wider cell (where the site was the same) by 0.02 eV (1.1%), and more held layers by 0.04 eV (2.2%), where the percentages are of those energies' mean size. The film is taken to be this form of the crystal, though it may grow in another, or be amorphous.", "method": "Plane-wave PAW DFT in our DFT code. rev-vdW-DF2 made the structures and vibrations, from starts that learned potentials proposed, and r²SCAN+rVV10, optB88-vdW and RPBE are single points on those structures. optB88-vdW is close kin to rev-vdW-DF2, so their agreement shows little, and RPBE has no dispersion, so it binds large fragments too weakly. A star marks what is adsorbed. Each fragment is alone in its cell on a clean face, where a film that grows is crowded and rough. Energies are electronic, with no zero-point energy unless they say so. The slab is Ru32Si32, with its lowest 32 atoms held, in a cell of 0.97 nm² by 20 Å, with a dipole correction. Its k-mesh is 2×2 shifted for structures and 3×3 for energies, which are extrapolated from a Gaussian smearing of 0.2 eV. Each energy had a search for lower electronic states. rev-vdW-DF2's also tested for a magnet, and the other methods have spin only where it found one. Wavenumbers are with the slab held still, so by the reduced mass the stretch of a bond to one of its atoms is too low, by up to about half where that atom is much the lighter. Reactants and products are each at their lowest found, and apart, from runs that aren't among those timed here. Atoms count as bonded within 1.22 times the sum of their covalent radii plus 0.1 Å, and hollows of different stacking aren't told apart.", "search": "The learned potential PET-MAD began 18 scans and 40 guesses with the bonds half made, and refined the lowest, which it also tried at 24 other places. Another learned potential climbed from 32 copies of the lowest tops. DFT tried 2 of the lowest paths, and a lower one may exist. Moves between sites and conformers are taken to be faster than the step. One calculator jumped between all these structures, which is the likely cause of any warning on its trajectory's energy.", "known_errors": ["Against 15 barriers of small molecules on Ru, Rh, Ir and NiAl, derived from measurements (three are those of functionals that match molecular beams, one of them RPBE), the mean absolute error was 0.41 eV (46% of the mean size) in rev-vdW-DF2, 0.50 (55%) in r²SCAN+rVV10, 0.35 (39%) in optB88-vdW and 0.16 (18%) in RPBE. On average rev-vdW-DF2 put the 7 from the gas 0.56 eV (77%) too low, the 5 splittings on the surface 0.29 eV (31%) too low and the 3 recombinations 0.28 eV (22%) too high. In rev-vdW-DF2, 29 differences between them of over 0.2 eV (0.87 on average) were 58% off, and 86% had the right sign. So rev-vdW-DF2 missed our pass mark (0.2 eV and 25%, with differences under 50% off and 85% right in sign). RPBE met it. Trends between faces are barely tested. No measured case had a halogen, a precursor or a large ligand, or was on Mo or a silicide.", "No measured case had B, Si, P, a bare cluster or a C–C scission, and the error in an energy of formation grows with each atom.", "A random 162 steps were searched again on PET-MAD alone, about three times as hard and from another seed. In rev-vdW-DF2 its top was over 0.1 eV lower (about 14% of a typical barrier) in 24, and that much higher in 11. Only 10 of the lower ones were converged saddles that lead to the products, and those were at most 0.5 eV lower.", "As a test of the program alone, VASP made r²SCAN+rVV10 single points on the same structures for 1099 steps of smaller fragments without spin. Its barriers differed from our DFT code's by a mean 0.004 eV (0.6% of their mean size), and by at most 0.03."], "outcome": "On the lowest proposed path DFT couldn't converge this step's saddle, so the barrier is only an estimate, which may be too high or too low. The top is no stationary point: DFT relaxed it with its reacting coordinates held where PET-MAD's path was highest, and with springs on any other bond within the adsorbate that was about to part. ", "reaction_energy_eV": {"rev-vdW-DF2": 0.84, "r²SCAN+rVV10": 0.79, "optB88-vdW": 1.11, "RPBE": 1.05, "range": "0.32 eV, 34% of their mean size (0.32 eV without RPBE)", "signs": "agree"}, "in_rev-vdW-DF2": {"apart": {"BN*": "B to 2 Ru and 1 Si; N to 1 Si", "B*": "B to 3 Ru and 2 Si", "N*": "N to 2 Ru and 1 Si"}, "at_the_top": {"bonds_to_the_slab_Å": {"B1–Si(s)": [2.02, 2.48], "B1–Ru(s)": [2.08, 2.16, 2.34, 2.53], "N2–Si(s)": [1.72], "N2–Ru(s)": [1.99, 2.01]}, "bader_charge_e": -1.87, "bader_charges_e": {"B1": -0.45, "N2": -1.43}, "work_function_eV": {"clean": 5.14, "with_it": 5.06}, "d_band_centre_of_the_bonded_atoms_when_clean_eV": -1.39, "largest_move_of_a_slab_atom_Å": 1.37, "wavenumbers_cm-1": "208 382 415 444 644 696"}}, "notes": ["Another path has a saddle in rev-vdW-DF2, at +0.61 eV from this top."], "notes_on_the_results": {"doubts": ["BN* moves an atom of the slab by 1.51 Å, so it doesn't simply lie on the face as that was cut."]}, "run_times": ["a search for a fragment's poses with the learned potential PET-MAD (66 atoms): 115 s on 16 vCPUs (AMD EPYC).", "a search for a step's saddles with the learned potential PET-MAD (66 atoms): 537 s on 16 vCPUs (AMD EPYC).", "rev-vdW-DF2 search for a saddle and its ends in our DFT code, with the learned potential PET-MAD choosing the steps, 2 runs (66 atoms): 180 to 1,771 s each on 16 vCPUs (AMD EPYC).", "rev-vdW-DF2 relaxation of a slab in our DFT code (64 atoms): 22 s on 16 vCPUs (AMD EPYC).", "rev-vdW-DF2 single point on a slab in our DFT code, with a search for lower electronic states, 3 runs (64 to 66 atoms): 17 to 365 s each on 16 vCPUs (AMD EPYC, Intel Xeon).", "r²SCAN+rVV10 single point on a slab in our DFT code, with a search for lower electronic states, 2 runs (64 to 66 atoms): 60 to 117 s each on 16 vCPUs (AMD EPYC, Intel Xeon).", "optB88-vdW single point on a slab in our DFT code, with a search for lower electronic states, 2 runs (64 to 66 atoms): 28 s each on 16 vCPUs (AMD EPYC).", "RPBE single point on a slab in our DFT code, with a search for lower electronic states, 2 runs (64 to 66 atoms): 24 to 51 s each on 16 vCPUs (AMD EPYC, Intel Xeon).", "searches for saddles and their ends with a learned potential, and not DFT (66 atoms): 15 s on one shared H100.", "rev-vdW-DF2 force constants of an adsorbate by finite differences in our DFT code (66 atoms): 104 s on 16 vCPUs (AMD EPYC)."]}